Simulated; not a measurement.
{"formula": "La3CuSiSe7", "space_group": "P6_3", "property": "point defect", "of": {"defect": "Si vacancy"}, "method": {"name": "r²SCAN+rVV10 supercell at one k-point, searched from several starting structures in PBEsol, corrected for its size, and set against HSE06's band edges", "program": "VASP 6.6.1, with our DFT code for the band edges and the permittivity, and pydefect 0.10.1 for the correction"}, "notes": ["Charges from +2 to −4 were calculated, in a supercell of 48 atoms whose images lie 10.7 Å apart. There, at one mean-value k-point, away from Γ, VASP relaxed 43 defect structures with PBEsol, and then, with r²SCAN+rVV10, the best at each charge that the defect held. A relaxation stops, often at its first step in the second functional, once it is predicted to gain under 4 meV more in the first or 8 meV in the second, and that gain is counted. One that runs out of steps may have up to 50 meV left. The size correction (after Kumagai and Oba) uses a static permittivity of 14.6 to 15.7 by axis.", "The remaining notes are on the crystal's structure and ground state.", "r²SCAN+rVV10 puts Cu's and Ag's filled d levels too high, so such a compound's gap is typically 0.6 to 1.1 eV too narrow, and can close."], "caution": "Some of these results are doubtful; see the notes after them.", "structure": {"cell": {"a": 10.713, "c": 6.099}, "sites": [["La", "6c", 0.1281, 0.3565, 0], ["Cu", "2a", 0, 0, 0.4748], ["Si", "2b", "1/3", "2/3", 0.5874], ["Se", "2b", "1/3", "2/3", 0.2191], ["Se", "6c", 0.0899, 0.2516, 0.4855], ["Se", "6c", 0.1079, 0.5837, 0.7292]], "relaxed_in": "r²SCAN+rVV10", "starting_structure": "a calculated one from the Materials Project"}, "values": {"host_band_gap_eV": 2.27, "stable_charges": [1, 0, -2, -4], "further_charges_may_be_stable": true, "transition_levels": [{"charges": "+1/0", "above_valence_band_eV": null, "below_conduction_band_eV": null}, {"charges": "0/-2", "above_valence_band_eV": null, "below_conduction_band_eV": null}, {"charges": "-2/-4", "above_valence_band_eV": 1.49, "below_conduction_band_eV": 0.78}], "formation_energy_with_fermi_level_at_valence_band_top_eV": {"+1": null, "0": 2.37, "-2": 4.46, "-4": 7.45}, "formation_energy_with_fermi_level_in_mid_gap_eV": 2.19, "growth_for_these_energies": {"favours_the_defect": "most", "chemical_potentials_from_elements_at_0_K_eV": {"Si": -1.64}, "in_equilibrium_with": ["solid CuSe from our own calculations", "solid LaSe₂ from the Materials Project"]}, "opposite_growth": {"chemical_potentials_from_elements_at_0_K_eV": {"Si": 0.0}, "in_equilibrium_with": ["elemental Si"], "adds_to_formation_energy_eV": 1.64}, "unpaired_electrons": {"+1": 1, "0": 0, "-2": 0, "-4": 0}}, "ground_state": {"method": "r²SCAN+rVV10", "program": "our DFT code", "energy_above_hull_meV_per_atom": 0, "magnetic_order": "none"}, "notes_on_the_results": {"notes": ["Aligned by the mean electrostatic potential, HSE06's valence-band top lies 0.35 eV below r²SCAN+rVV10's, and its conduction-band bottom 0.16 eV above r²SCAN+rVV10's, whose gap is 1.77 eV with the supercell's settings. Unless it is said below, a deep level stays put while those edges move, so its depth changes by that edge's shift.", "The level (−2/−4) takes more than one electron at once (negative U), and there the charge −3 lies 0.11 eV higher with its hole self-trapped (and its self-interaction taken out). It isn't clear whether one of its orbitals shifts with a band edge from r²SCAN to HSE06, which leaves its donor level (between 1.51 and 2.27 eV below the conduction-band bottom), its acceptor level and its level (+2/+1) unsettled.", "At a charge of −4, its 4 nearest Se (at first 2.25 to 2.29 Å away) move about 0.15 Å outwards. At a charge of −2, one Se atom nearby moves 1.1 Å, and then has 1 Se at 2.42 Å. At a charge of 0, one Se atom nearby moves 1.6 Å towards the site, and then has 2 Se at 2.40 Å. At a charge of +1, with one unpaired electron and 77% of the atoms' spin on four Se, one Se atom nearby moves 2.3 Å, into the empty site, and then has 3 Se at 2.42 to 2.52 Å. At a charge of +2, one Se atom nearby moves 2.2 Å, into the empty site, and then has 3 Se at 2.35 to 2.42 Å.", "The following capture's numbers are only for information, and aren't settled, since one of its two states is never stable. At a charge of −3 the defect can capture an electron from the conduction-band bottom, which frees 0.89 eV. The atoms then move, by 2.9 amu^½ Å in mass-weighted distance, and give 0.35 eV to phonons, so the emission peaks at 0.54 eV. Of that relaxation, 0.17 eV is the correction for the cell's size, mostly for the ions' polarisation beyond it. The motion and its forces are only those within the cell. By the forces that set off that motion, the phonons' mean energy is 16 meV, and so the Huang–Rhys factor is 21. That makes the band 0.18 eV wide at half its height in the cold, and 0.32 eV at 300 K. The two states' parabolas cross 0.21 eV up, which is the classical barrier to capture without light. Any error in HSE06's gap passes into these energies. This capture is at the level (−3/−4), 1.39 eV above the valence-band top and 0.89 eV below the conduction-band bottom. That isn't among the levels above, since the state at a charge of −3 misses being stable by 0.11 eV where it comes nearest. In that state the hole traps itself. 52% of its orbital is on one Se. The Se's 3 bonds to La, of 2.91 to 2.99 Å, lengthen by between 0.08 and 0.13 Å.", "At a charge of −2 or above, the vacancy's holes can bond the anions around it in many ways. So further starting structures brought those anions together, or moved one towards the empty site. The most promising new structures, if any, were also relaxed in r²SCAN+rVV10, and count where it finds them clearly lower. A still lower one isn't ruled out. Much of the conduction-band bottom lies on La, whose 4f levels r²SCAN+rVV10 misplaces, so the defect's levels are less sure than usual.", "The energy at a charge of +2 turns on whether one of its orbitals shifts with a band edge from r²SCAN to HSE06, so neither that nor its levels are settled. With the Fermi level at the conduction-band bottom, Cu on Si's site and a distant vacancy of Cu together cost 1.3 eV less, so there this vacancy may turn into such a pair. Whether a charge more positive than +1 is stable isn't known, since that turns on an energy that this method can't give.", "These numbers aren't settled, and are only for information. With the Fermi level at the valence-band top, the formation energy came out at 0.97 eV at a charge of +2, 1.61 eV at +1 and 3.81 eV at −1. Counted from the valence-band top, the runs put the level (+2/+1) at 0.64 eV, the level (+1/0) at 0.76 eV and the level (0/−2) at 1.04 eV.", "With the Fermi level at the valence-band top, the formation energy is 6.06 eV at a charge of −3. By these runs that charge is never stable.", "With the Fermi level less than 0.41 eV below the conduction-band bottom its energy is below zero, so it would form until it had pushed the Fermi level back.", "The size correction reaches 2.5 eV, so the energy at a charge of −4 is less sure. At a charge of +1 and +2 it has in effect become Se on Si's site beside a vacancy of Se. No barrier to that change was calculated, so a plain vacancy may persist, with other levels. Only the nearest neighbours are listed, so longer bonds may be left out."], "on_the_method": {"known_error": "This sort of defect wasn't checked systematically, but donors' levels deeper than 0.1 eV were 0.4 eV from measured ones on average, and anion vacancies' 0.6 eV; formation energies were 0.5 eV off for Schottky and Frenkel pairs, nearly all in halides, and a like calculation of neutral oxygen vacancies was 0.8 eV off."}}, "run_times": {"this_property": ["Our DFT code, r²SCAN single point (24 atoms, 36 k-points): 43 s on 4 vCPUs (AMD EPYC).", "Our DFT code, r²SCAN single point (24 atoms, 96 k-points): 17 s on 16 vCPUs (AMD EPYC).", "Our DFT code, r²SCAN single point with band energies, 2 runs (24 atoms, 36 k-points): 35 s (bands at 37 k-points) and 36 s (bands at 27 k-points) on 16 vCPUs (AMD EPYC).", "Our DFT code, HSE06 single point with band energies (24 atoms, 36 k-points, bands at 3 k-points): 6.8 min on 32 vCPUs (AMD EPYC).", "Our DFT code, r²SCAN single point with band energies (24 atoms, 45 k-points, bands at 4 k-points): 44 s on 4 vCPUs (AMD EPYC).", "Our DFT code, r²SCAN DFPT Γ-point phonons, permittivity and Born charges with their ground state (24 atoms, 45 k-points, further k-points of its own for the field's response): 3.4 min on 16 vCPUs (AMD EPYC).", "pydefect, finite-size charge corrections, 49 runs: 2 to 6 s each on 4 vCPUs (AMD EPYC), summing to 2.4 min.", "Its runs, timed or not, include those on the perfect crystal, and any on an element, but not those behind its hull of competing phases."]}}